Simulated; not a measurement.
{"fragment": "H", "formula": "H", "covered_by": "CH3C*, 4 in the cell, or 3.9 a nm²", "face": "Ir(111)", "about": "Part of a network of reactions for the thermal atomic layer deposition of Ir on itself. The slab was cut from the crystal at rev-vdW-DF2's lattice (a = 3.859 Å), and is 11.1 Å thick, with its lowest 67% of atoms held. In rev-vdW-DF2's tests of this slab with Cl, CO and an adatom, a finer k-mesh than the energies' moved an energy of adsorption by up to 0.02 eV (1.0%), a wider cell (where the site was the same) by 0.05 eV (2.3%), and more held layers by 0.06 eV (2.9%), where the percentages are of those energies' mean size.", "method": "Plane-wave PAW DFT in our DFT code. rev-vdW-DF2 made the structures and vibrations, from starts that learned potentials proposed, and r²SCAN+rVV10, optB88-vdW and RPBE are single points on those structures. optB88-vdW is close kin to rev-vdW-DF2, so their agreement shows little. RPBE has no dispersion, so it binds large fragments too weakly, to the slab and to each other. A star marks what is adsorbed. Energies are electronic, with no zero-point energy unless they say so. PET-MAD ran with D3 dispersion. The slab is Ir96, with its lowest 64 atoms held, in a cell of 1.03 nm² by 27.5 Å, with a dipole correction. Its k-mesh is 2×2 shifted for structures and 3×3 shifted for energies, which are extrapolated from a Gaussian smearing of 0.2 eV. Each energy had a search for lower electronic states. rev-vdW-DF2's also tested for a magnet, and the other methods have spin only where it found one. In a bond or a structure the slab's atoms are marked (s) and the layer's (l), and z is from the slab's highest atom under the layer alone. Atoms count as bonded within 1.22 times the sum of their covalent radii plus 0.1 Å, and hollows of different stacking aren't told apart. Wavenumbers are with the slab held still, so by the reduced mass the stretch of a bond to one of its atoms is too low, by up to about half where that atom is much the lighter. The layer is held still too, so the stretch of a heavy atom's bond to one of its light atoms can be several times too low. The layer's copies are spectators, and whatever the equation names is added to them. Every structure has that same count, which stay whole on the slab but are arranged anew, and its energy is taken against the layer alone, as its own search arranged it, which needn't be the lowest way. What is added can squeeze the spectators into the rest of a small cell, which can cost more than on a wide face at this coverage. Only a metal atom that is added, bare or in a complex, may bond to spectators, and not if one of its ligands is their like. Any other bond to one counts as another species, and so as another step. Whether such a layer would form, or last at a process's temperature, isn't tested here.", "the_layer_alone_in_rev-vdW-DF2": {"copies_by_their_bonds": {"C to 3 Ir": 4}}, "known_errors": ["Against 9 binding energies of H, O and small molecules on Ru, Rh and Ir, derived from measurements, the mean absolute error was 0.33 eV (29% of the mean size) in rev-vdW-DF2, 0.49 (43%) in r²SCAN+rVV10, 0.33 (29%) in optB88-vdW and 0.29 (25%) in RPBE. In rev-vdW-DF2, all of them were too strong. RPBE's error is mostly that of NH₃ and two alkanes, which it binds too weakly or not at all. In rev-vdW-DF2, 7 differences between them of over 0.2 eV (0.61 on average) were 25% off, and 100% had the right sign. So rev-vdW-DF2 missed our pass mark (0.2 eV and 25%, with differences under 50% off and 85% right in sign). Trends between faces are barely tested. No measured case had a halogen, a precursor or a large ligand, or was on Mo or a compound.", "That check is of clean faces. Among spectators only two values were checked, water's binding among O on Ru and CO's barrier to burning among O on Rh (with 0.44 of a layer, against the measured 0.5), and the mean absolute error was 0.18 eV (20% of the mean size) in rev-vdW-DF2, 0.33 (37%) in r²SCAN+rVV10, 0.18 (21%) in optB88-vdW and 0.27 (30%) in RPBE. These are too few for a pass.", "A lower arrangement may exist. A fragment that is no step's reactant has seldom had such a start.", "Of 161 random states and tops on covered faces, a search twice as long from another seed found one lower by over 0.1 eV for 29 (18%), by 1.12 eV at most, and only a higher one for 25. It found one for 1 of the 2 that had none.", "In 14 random cases with no spin in the narrower cells, VASP's r²SCAN+rVV10 gave the saddles' heights over their two ends within 0.008 eV of this program's on average (1.0% of their mean size), and 0.04 eV at worst."], "search": "The learned potential PET-MAD relaxed 72 starts, and then 32 changes to the lowest. Some were set aside, as a spectator broke up (2 starts). Another learned potential relaxed the lowest again. DFT relaxed 5 of the proposed structures.", "reaction": "0.5 H2(g) → H*", "its_energy_eV": {"covered": {"rev-vdW-DF2": -0.46, "r²SCAN+rVV10": -0.57, "optB88-vdW": -0.43, "RPBE": -0.28, "range": "0.29 eV, 67% of their mean size (0.14 eV without RPBE)", "signs": "agree"}, "clean": {"rev-vdW-DF2": -0.5, "r²SCAN+rVV10": -0.62, "optB88-vdW": -0.47, "RPBE": -0.37}}, "rise_from_the_clean_face_eV": {"rev-vdW-DF2": 0.04, "r²SCAN+rVV10": 0.05, "optB88-vdW": 0.04, "RPBE": 0.1, "range": "0.06 eV, of values near zero (0.01 eV without RPBE)", "signs": "agree"}, "in_rev-vdW-DF2": {"bonded": "H to 1 Ir", "bonded_on_the_clean_face": "H to 1 Ir", "bonds_to_the_slab_Å": {"H1–Ir(s)": [1.6]}, "bader_charge_e": -0.09, "work_function_eV": {"the_layer_alone": 4.3, "with_it": 4.3}, "wavenumbers_cm-1": "476 489 2092", "to_the_nearest_spectators_Å": ["H1–H(l) 2.61", "H1–H(l) 2.62", "H1–C(l) 4.14"], "structure_Å": "H1 0.00 0.00 1.58; Ir(s) -0.01 0.01 -0.03; H(l) -1.82 -1.10 3.08; H(l) 1.83 -1.10 3.09; C(l) 2.72 3.10 1.23"}, "run_times": ["a search for a fragment's layers with the learned potential PET-MAD (156 atoms): 2,555 s on 16 vCPUs (AMD EPYC).", "anneals by molecular dynamics, and relaxations with a learned potential, and not DFT (116 atoms): 115 s on one shared H100.", "relaxations with a learned potential, and not DFT, 2 runs (116 to 117 atoms): 1 s each on one shared H100.", "rev-vdW-DF2 relaxation of a slab in our DFT code, 9 runs (116 to 117 atoms): 72 to 285 s each on 16 vCPUs (AMD EPYC, Intel Xeon).", "rev-vdW-DF2 single point on a slab in our DFT code, with a search for lower electronic states, 3 runs (116 to 117 atoms): 41 to 935 s each on 16 vCPUs (AMD EPYC).", "a search for a fragment's poses with the learned potential PET-MAD (97 atoms): 74 s on 16 vCPUs (Intel Xeon).", "a search for a fragment's poses among spectators with the learned potential PET-MAD (117 atoms): 193 s on 16 vCPUs (AMD EPYC).", "r²SCAN+rVV10 single point on a slab in our DFT code, with a search for lower electronic states, 2 runs (116 to 117 atoms): 232 to 373 s each on 16 vCPUs (AMD EPYC).", "optB88-vdW single point on a slab in our DFT code, with a search for lower electronic states, 2 runs (116 to 117 atoms): 72 to 81 s each on 16 vCPUs (AMD EPYC).", "RPBE single point on a slab in our DFT code, with a search for lower electronic states, 2 runs (116 to 117 atoms): 56 to 60 s each on 16 vCPUs (AMD EPYC).", "rev-vdW-DF2 force constants of an adsorbate by finite differences in our DFT code (117 atoms): 169 s on 16 vCPUs (AMD EPYC)."]}